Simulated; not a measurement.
{"formula": "CaCo3(CO3)4", "space_group": "P1", "property": "orbital make-up of the electronic states", "method": {"name": "r²SCAN+U (U = 2.3 eV on Co), with Löwdin's projections of the states", "program": "our DFT code", "known_error": "In our tests on eleven compounds of Cr to Ni, VASP's U, which acts on other orbitals than our DFT code's, gave the d states 1 to 9 points more of the valence edge, in one made the lowest empty state another band's, and moved the d states' centre up by up to 0.4 eV and the anion's p down by up to 0.6 in the five where those were compared, while another choice of orbitals often changes a share by 10 to 60% of itself."}, "notes": ["Our DFT code projects the states on free atoms' orbitals, made orthogonal by Löwdin's method, and our own script averages over energy, so counts and shares are approximate.", "A shell's centre is the mean energy of the middle 80% of its filled states, over all its element's atoms, and its marks are the means around their 10% and 90% points. Its count includes its share of the bonds, so a formally empty shell has one too.", "What a shell has below the lowest energy that is counted, as in the 2s bands of N, O and F, is left out, so its count can be short.", "Energies are from the valence-band top, and states are counted down to −12 eV. A shell may have gaps between its marks, so its centre is a mean and needn't be a level. Weight in a distant band can pull a mark far out, and the centre too.", "The U lowers the filled states of the shell that it acts on and raises the empty ones, so these figures depend on its size.", "The shares of the highest filled and the lowest empty state are means over any states that are degenerate with them. Those within 0.3 eV can differ, since a flatter band nearby can outweigh that state.", "The rest of the states lies in shells that aren't named, such as most elements' outer s, or in no orbital, as between the atoms. Most metals' empty p shells aren't projected on, so their neighbours' counts and shares take in part of that weight.", "The empty d shell of Ca is projected on for the shares, and not for the counts.", "The d shell of Ca is wide enough to take in part of the neighbours' states, so its weight in the filled states can be too high.", "The remaining notes are on the crystal's structure and ground state.", "In our tests on oxides, the gap in r²SCAN with a U missed measured ones by 0.5 eV on average, and was about as often too wide as too narrow.", "r²SCAN+U can choose the wrong magnetic order, or give one to a crystal that really has none.", "With a U, an order of the d orbitals can distort a crystal far more than it really does."], "caution": "The crystal's structure or ground state is in some doubt; see the notes after the results.", "values": {"filled_shells": {"Co 3d": {"electrons_per_atom": 7.2, "centre_eV": -2.28, "lower_mark_eV": -5.0, "upper_mark_eV": -0.2}, "C 2p": {"electrons_per_atom": 1.4, "centre_eV": -6.69, "lower_mark_eV": -7.6, "upper_mark_eV": -4.6}, "O 2p": {"electrons_per_atom": 4.9, "centre_eV": -3.85, "lower_mark_eV": -8.0, "upper_mark_eV": -0.9}}, "shares_within_0.3_eV_of_the_valence_band_top_percent": {"Co 3d": 60, "O 2p": 38, "C 2p": 1, "the rest": 1}, "shares_within_0.3_eV_of_the_conduction_band_bottom_percent": {"Co 3d": 94, "O 2p": 3, "C 2p": 2, "the rest": 2}, "shares_of_the_highest_filled_state_percent": {"O 2p": 60, "Co 3d": 37, "the rest": 2}, "shares_of_the_lowest_empty_state_percent": {"Co 3d": 91, "C 2p": 4, "O 2p": 3, "the rest": 2}}, "structure": {"cell": {"a": 6.097, "b": 6.099, "c": 6.099, "alpha": 102.13, "beta": 102.98, "gamma": 103.73}, "sites": [["Ca", "1a", 0, 0, 0], ["Co", "1a", 0.4586, 0.0072, 0.5389], ["Co", "1a", 0.5341, 0.4643, 0.9921], ["Co", "1a", 0.993, 0.5451, 0.4528], ["C", "1a", 0.0398, 0.5043, 0.9533], ["C", "1a", 0.4959, 0.5068, 0.4949], ["C", "1a", 0.4958, 0.9615, 0.0381], ["C", "1a", 0.9527, 0.0473, 0.4951], ["O", "1a", 0.0276, 0.6263, 0.8061], ["O", "1a", 0.0863, 0.912, 0.4891], ["O", "1a", 0.1827, 0.3816, 0.9748], ["O", "1a", 0.3616, 0.64, 0.4964], ["O", "1a", 0.3785, 0.9779, 0.1873], ["O", "1a", 0.4901, 0.0962, 0.9011], ["O", "1a", 0.4976, 0.3708, 0.6302], ["O", "1a", 0.6169, 0.8173, 0.0183], ["O", "1a", 0.6291, 0.5092, 0.3589], ["O", "1a", 0.8118, 0.0292, 0.622], ["O", "1a", 0.9027, 0.5081, 0.0864], ["O", "1a", 0.9663, 0.1936, 0.3721]], "relaxed_in": "r²SCAN+U (U = 2.3 eV on Co)", "starting_structure": "a calculated one from the Alexandria database"}, "ground_state": {"method": "r²SCAN+U", "program": "our DFT code", "energy_above_hull_meV_per_atom": 23, "magnetic_order": "antiferromagnetic", "kind_of_order_is_decided_in_this_method": false}, "notes_on_the_results": {"notes": ["The remaining notes are on the crystal's structure and ground state.", "The crystal's relaxation began in space group R32 with 20 atoms in the primitive cell, and didn't keep that symmetry.", "The magnetic order is undecided, since the lowest states are too close to rank with confidence.", "The gap depends on the order: in r²SCAN+U and on the same k-points, another state, with a net moment of 3.0 μB per formula unit, has a gap that is 0.16 eV narrower.", "The electrons with a U may settle in several states, and this is the lowest that a search found in this cell."]}, "run_times": {"this_property": ["Our DFT code, r²SCAN+U single point with density of states, 2 runs (40 atoms, 75 k-points, 500-point k-mesh for the density of states, spin-polarised): 13 to 14 min each on 16 vCPUs (AMD EPYC).", "Of these, the runs added for the analysis of the shells (methods run: r²SCAN+U) used 3.3 vCPU-hours.", "Of these, the runs added for the analysis of the band edges (methods run: r²SCAN+U) used 3.7 vCPU-hours.", "A calculation may also rest on runs that weren't added for it."]}}